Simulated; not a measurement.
{"formula": "Sn3As2Te6", "space_group": "P-3", "property": "plasma frequency and Fermi velocity", "method": {"name": "r²SCAN+rVV10", "program": "The DFT code and BoltzTraP2 26.3.1", "known_error": "In our tests on 28 metals, its plasma frequencies missed the measured ones by 13% in the median and were mostly too high, most of all in the magnets Fe and FeSn, at 1.7 and 2.6 times the measured."}, "notes": ["BoltzTraP2 interpolated the bands from 326 irreducible k-points. The sums over the Fermi surface are at 300 K, without spin–orbit coupling. The plasma frequency is Drude's, unscreened. All electrons are taken to have one mean free path λ, which isn't calculated. Correlations that make electrons heavier are left out."], "caution": "Some of these results are doubtful; see the notes after them.", "values": {"plasma_frequency_eV": 0.9, "rms_fermi_velocity_1e5_m_per_s": 3.58, "resistivity_times_mean_free_path_1e-16_ohm_m2": 269, "lowest_plasma_frequency_eV": 0.85, "highest_plasma_frequency_eV": 0.92, "resistivity_times_mean_free_path_along_best_axis_1e-16_ohm_m2": 258, "resistivity_times_mean_free_path_along_worst_axis_1e-16_ohm_m2": 294}, "structure": {"cell": {"a": 7.722, "c": 7.027}, "sites": [["Sn", "1a", 0, 0, 0], ["Sn", "2d", "1/3", "2/3", 0.4104], ["As", "2d", "1/3", "2/3", 0.9313], ["Te", "6g", 0.0688, 0.3519, 0.7325]], "relaxed_in": "r²SCAN+rVV10", "starting_structure": "a calculated one from the Alexandria database"}, "ground_state": {"method": "r²SCAN+rVV10", "program": "dft", "energy_above_hull_meV_per_atom": 105, "magnetic_order": "none"}, "notes_on_the_results": {"notes": ["The plasma frequency is 0.92 eV in the ab plane and 0.85 along c, with a root mean square of 0.90. On their own k-mesh, these sums have 0.079 states per eV and atom at the Fermi level.", "The resistivity times λ is 258 × 10⁻¹⁶ Ω m² in the ab plane and 294 along c, with a harmonic mean of 269.", "In this method it has few carriers, whose number rests on a slight overlap of the bands, so these figures are only rough.", "The remaining notes are on the crystal's structure and ground state.", "Another structure of this formula, one built by analogy with a form of Ge₃As₂Te₆, in space group R-3m, lies 71 meV per atom below the crystal."]}, "run_times": {"this_property": ["r²SCAN+rVV10 single point with band energies, 5 runs (11 atoms, 150 k-points): from 11 s (bands at 44 k-points) to 33 s (bands at 326 k-points) on 16 vCPUs (AMD EPYC), summing to 1.7 min.", "BoltzTraP2, band interpolation and Boltzmann transport, 3 runs (11 atoms, 4 bands): from 2 s (134 irreducible k-points) to 5 s (326 irreducible k-points) on 4 vCPUs (AMD EPYC), summing to 10 s.", "Together these used 28 vCPU-minutes."]}}